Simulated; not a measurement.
{"formula": "Rb4AuI2Br", "space_group": "P2/m", "property": "relaxed structure and formation energy", "method": {"name": "r²SCAN+rVV10", "program": "our DFT code"}, "notes": ["A learned potential took the relaxation's first steps, and DFT finished it. No distortion of lower symmetry was looked for, except any that an order of spins or orbitals brings, so the crystal may be unstable against one.", "The values with spin–orbit coupling rest on a further run, with no atom moved. All the others leave it out. In our tests on six compounds, our DFT code and VASP differed by 0.01 eV per atom on average in the coupling's effect on the formation energy.", "The hull is built from a list of measured and predicted phases of these elements, in the same method. Most of those were relaxed by a learned potential and then loosely by DFT, which in a few left the potential's cell as it was.", "In our tests the cohesive energies of 22 transition metals missed by 0.4 eV per atom on average, and a compound carries its elements' errors in proportion.", "A label such as Rb1 counts that element's sites, in the structure's order.", "The formation energy is relative to bcc Rb, fcc Au, solid I₂ and solid Br₂.", "Our list of phases has no other structure of this formula, so none was compared.", "In our tests on compounds of Rh, Ir, Pd, Pt or Au with oxygen or a halogen, the gap in r²SCAN+rVV10 was typically 30 to 50% narrower than HSE06's, which may itself be too wide.", "With spin–orbit coupling a gap in r²SCAN+rVV10 is usually too narrow, so it needn't be nearer the real one than the gap without."], "values": {"formation_energy_eV_per_atom": -1.382, "energy_above_hull_meV_per_atom": 35, "cohesive_energy_eV_per_atom": 2.82, "band_gap_eV": 3.66, "gap_is_direct": true, "least_direct_gap_eV": 3.66, "density_g_per_cm3": 4.09, "volume_Å3_per_atom": 44.31, "magnetic_order": "none", "formation_energy_with_spin_orbit_eV_per_atom": -1.357, "band_gap_with_spin_orbit_eV": 3.52, "least_direct_gap_with_spin_orbit_eV": 3.58, "dimensions_of_bonding": 3, "is_polar": false, "nearest_neighbours_Å": {"Rb–Br": 3.45, "Rb–Au": 3.47, "Rb–I": 3.61}, "neighbours": {"Rb1": "2 Br at 3.45 Å, 1 Au at 3.47 Å and 3 I (1 at 3.61 and 2 at 3.63 Å)", "Rb2": "1 Br at 3.45 Å, 2 Au at 3.47 Å and 3 I (2 at 3.61 and 1 at 3.63 Å) [RbBrI₃, with angles of 88, 90 and 177°]", "Au": "6 Rb at 3.47 Å [octahedron]", "I1": "6 Rb at 3.63 Å", "I2": "6 Rb at 3.61 Å", "Br": "6 Rb at 3.45 Å"}, "lowest_mixture_of_other_formulas": [{"formula": "RbI", "space_group": "Fm-3m", "share_of_atoms": 0.5, "formation_energy_eV_per_atom": -1.71, "structure_is_from": "the Materials Project"}, {"formula": "RbAu", "space_group": "Cmcm", "share_of_atoms": 0.25, "formation_energy_eV_per_atom": -0.26, "structure_is_from": "Alexandria"}, {"formula": "RbBr", "space_group": "Pm-3m", "share_of_atoms": 0.25, "formation_energy_eV_per_atom": -1.985, "structure_is_from": "the Materials Project"}], "energy_above_that_mixture_meV_per_atom": 35}, "structure": {"cell": {"a": 8.683, "b": 5.002, "c": 8.655, "beta": 109.45}, "sites": [["Rb", "2m", 0.2569, 0, 0.7673], ["Rb", "2n", 0.2459, 0.5, 0.2337], ["Au", "1a", 0, 0, 0], ["I", "1f", 0, 0.5, 0.5], ["I", "1g", 0.5, 0, 0.5], ["Br", "1e", 0.5, 0.5, 0]], "relaxed_in": "r²SCAN+rVV10", "before_relaxation": {"source": "a calculated one from the Alexandria database", "space_group": "P2/m", "cell": {"a": 8.916, "b": 5.126, "c": 8.916, "beta": 109.32}, "sites": [["Rb", "2m", 0.2575, 0, 0.7645], ["Rb", "2n", 0.2484, 0.5, 0.2377], ["Au", "1a", 0, 0, 0], ["I", "1f", 0, 0.5, 0.5], ["I", "1g", 0.5, 0, 0.5], ["Br", "1e", 0.5, 0.5, 0]]}}, "notes_on_the_results": {"notes": ["The RbAu in the mixture lies 20 meV per atom below a measured form, which is in space group Pm-3m (COD 1517938).", "The RbBr in the mixture lies 3 meV per atom below its usual form, which is in space group Fm-3m (COD 9009737).", "No moments survive from a start with parallel spins.", "The band gap is direct, at the zone-boundary point k = (0, 0.5, 0). The valence bands are as high at the zone-boundary point k = (0.5, 0.5, 0), to within 0.01 eV. Here k is in the reciprocal axes of the conventional cell."], "on_the_method": {"known_error": "On compounds with a large volume per atom in our tests, it missed measured formation enthalpies by 0.06 eV per atom and volumes by 1.7% on average. Its competing phases and elements may have used any of our builds. Put on one zero, their energies agreed within 0.13 meV per atom in nine of ten, but about one magnetic run in fifty ended in another state."}}, "run_times": {"relaxation_and_ground_state": ["The learned potential PET-MAD, first guess at the structure, which DFT may not use (8 atoms): 20 s on 4 vCPUs (AMD EPYC).", "Our DFT code, r²SCAN+rVV10 single point, 2 runs (8 atoms): 4 s (16 k-points) and 8 s (32 k-points, spin-polarised) on 4 vCPUs (AMD EPYC).", "Our DFT code, r²SCAN+rVV10 relaxation, 2 runs (8 atoms): 9 s (32 k-points, 5 steps) and 13 s (120 k-points, 2 steps) on 16 vCPUs.", "Our DFT code, r²SCAN+rVV10 single point with band energies, 2 runs (8 atoms, 32 k-points): 5 s (bands at 47 k-points) and 12 s (bands at 68 k-points) on 16 vCPUs.", "Our DFT code, r²SCAN+rVV10+SOC single point with band energies, 2 runs (8 atoms, 16 k-points): 4 s (bands at 10 k-points) and 5 s (with a search for the band edges over many further k-points) on 16 vCPUs (AMD EPYC).", "Together these used 15 vCPU-minutes."]}}